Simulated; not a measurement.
{"formula": "Fe4ZnGaC2", "space_group": "P-6m2", "property": "orbital make-up of the electronic states", "method": {"name": "r²SCAN, with Löwdin's projections of the states", "program": "our DFT code", "known_error": "In our tests on 61 crystals, our DFT code and VASP agreed within 0.05 eV on a centre and 1 point on a share nine times in ten, but another choice of orbitals often changes a share by 10 to 60% of itself, and typically moves a centre by 0.1 eV, or by 0.3 for an early metal's d and 0.7 for a metal's p."}, "notes": ["Our DFT code projects the states on free atoms' orbitals, made orthogonal by Löwdin's method, and our own script averages over energy, so counts and shares are approximate.", "A shell's centre is the mean energy of the middle 80% of its filled states, over all its element's atoms, and its marks are the means around their 10% and 90% points. Its count includes its share of the bonds, so a formally empty shell has one too.", "In our tests against measurement (in arXiv:1505.05245 and arXiv:2007.11150), r²SCAN put the d states of Zn and Cd 1.6 to 3.2 eV too high.", "Energies are from the Fermi level, and states are counted down to −12 eV, or −17 for Zn 3d, Ga 4s, Ga 4p and C 2p. A shell may have gaps between its marks, so its centre is a mean and needn't be a level. Weight in a distant band can pull a mark far out, and the centre too.", "Densities of states are of both spins, and are converged to about 5%, except beside narrow peaks and in dips. Those at the Fermi level are averaged over about 0.1 eV, so beside a steep edge they take in its tail.", "The rest of the states lies in shells that aren't named, such as most elements' outer s, or in no orbital, as between the atoms. Most metals' empty p shells aren't projected on, so their neighbours' counts and shares take in part of that weight.", "The remaining notes are on the crystal's structure and ground state.", "r²SCAN puts the magnetic metals Cr, Fe and Co too low in energy beside many of their compounds, so one that has been made can seem unstable, most of all where that element is among its competing phases.", "r²SCAN can give a metal moments that are too large, or that the real one lacks, and can choose the wrong order."], "values": {"filled_shells": {"Fe 3d": {"electrons_per_atom": 6.7, "centre_eV": -2.77, "lower_mark_eV": -5.9, "upper_mark_eV": -0.7}, "Zn 3d": {"electrons_per_atom": 10.0, "centre_eV": -7.24, "lower_mark_eV": -7.7, "upper_mark_eV": -6.8}, "Ga 4s": {"electrons_per_atom": 1.1, "centre_eV": -7.29, "lower_mark_eV": -10.8, "upper_mark_eV": -3.4}, "Ga 4p": {"electrons_per_atom": 2.3, "centre_eV": -4.48, "lower_mark_eV": null, "upper_mark_eV": -1.4}, "C 2p": {"electrons_per_atom": 3.4, "centre_eV": -5.94, "lower_mark_eV": -7.8, "upper_mark_eV": -3.5}}, "states_at_the_fermi_level_per_eV_per_atom": 0.16, "mean_states_per_eV_per_atom_in_ranges_from_the_fermi_level": {"−1.5 to 0 eV": 0.59, "−0.3 to 0 eV": 0.32, "0 to 0.3 eV": 0.24, "0 to 1.5 eV": 0.63}, "shares_at_the_fermi_level_percent": {"Fe 3d": 85, "C 2p": 4, "Ga 4p": 3, "the rest": 8}, "states_at_the_fermi_level_per_eV_per_atom_of_its_element": {"Fe 3d": 0.28, "Zn 3d": 0.003, "Ga 4s": 0.004, "Ga 4p": 0.043, "C 2p": 0.023}}, "structure": {"cell": {"a": 2.814, "c": 12.256}, "sites": [["Fe", "2g", 0, 0, 0.3368], ["Fe", "2h", "1/3", "2/3", 0.1703], ["Zn", "1a", 0, 0, 0], ["Ga", "1d", "1/3", "2/3", 0.5], ["C", "2i", "2/3", "1/3", 0.2503]], "relaxed_in": "r²SCAN", "starting_structure": "a calculated one from the Open Quantum Materials Database"}, "ground_state": {"method": "r²SCAN", "program": "our DFT code", "energy_above_hull_meV_per_atom": 191, "magnetic_order": "antiferromagnetic"}, "notes_on_the_results": {"notes": ["Part of Ga 4p lies far down, among the s bands, which pull its lower mark down to −9.4 eV, so that isn't given as a value.", "Within 1.5 eV of the Fermi level the density of states, per eV and atom and averaged over about 0.1 eV, is highest (1.05) at +0.95 eV. It stays above half of that from +0.43 to +1.43 eV. Within 1.5 eV of the Fermi level it is lowest (0.16) at the Fermi level."]}, "run_times": {"this_property": ["Our DFT code, r²SCAN single point with density of states (8 atoms, 588 k-points, 4,374-point k-mesh for the density of states, spin-polarised): 46 s on 16 vCPUs (AMD EPYC)."]}}